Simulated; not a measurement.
{"formula": "CsCe(CO3)2", "space_group": "C2/c", "property": "relaxed structure and formation energy", "method": {"name": "r²SCAN+U (U = 1 eV on Ce)", "program": "dft", "known_error": "On oxides and halides of Ce and uranium in our tests, it missed measured formation enthalpies by 0.04 eV per atom on average."}, "notes": ["A learned potential took the relaxation's first steps, and DFT finished it. No distortion of lower symmetry was looked for, except any that an order of spins or orbitals brings, so the crystal may be unstable against one.", "The hull is built from a list of measured and predicted phases of these elements, in the same method. Most of those were relaxed by a learned potential and then loosely by DFT, which in a few left the potential's cell as it was.", "The energies of the metals with a U, and of O₂, F₂ and Cl₂, each have a shift that is fitted to measured formation enthalpies.", "A label such as O1 counts that element's sites, in the structure's order.", "The formation energy is relative to bcc Cs, Ce's fitted energy, graphite and O₂'s fitted energy.", "Our list of phases has no other structure of this formula, so none was compared.", "The electrons with a U may settle in several states, and this is the lowest that a search found in this cell. The moment on Ce is the spin alone, without the orbital moment, which opposes the spin and is usually larger.", "In our tests on UO₂, CeO₂ and CeF₃, the gap in r²SCAN+U was about 1 to 3 eV too narrow (against the measured gaps in Chen and Kaltsoyannis, J. Phys. Chem. C 126, 11426, 2022; Lukens et al., Chemical Science, 2023; and Itoh et al., Journal of Luminescence, 2009).", "r²SCAN+U can choose the wrong magnetic order, or give one to a crystal that really has none."], "caution": "Some of these results are doubtful; see the notes after them.", "structure": {"cell": {"a": 9.268, "b": 9.67, "c": 7.472, "beta": 111.61}, "sites": [["Cs", "4e", 0, 0.1066, 0.25], ["Ce", "4e", 0, 0.6043, 0.25], ["C", "8f", 0.2227, 0.3799, 0.2456], ["O", "8f", 0.0885, 0.3821, 0.1037], ["O", "8f", 0.1768, 0.2129, 0.7424], ["O", "8f", 0.2477, 0.4749, 0.3733]], "relaxed_in": "r²SCAN+U (U = 1 eV on Ce)", "before_relaxation": {"source": "a calculated one from the Alexandria database", "space_group": "C2/c", "cell": {"a": 9.294, "b": 9.757, "c": 7.61, "beta": 111.83}, "sites": [["Cs", "4e", 0, 0.1074, 0.25], ["Ce", "4e", 0, 0.6011, 0.25], ["C", "8f", 0.2233, 0.3777, 0.2415], ["O", "8f", 0.0882, 0.3819, 0.0996], ["O", "8f", 0.1765, 0.216, 0.7465], ["O", "8f", 0.2488, 0.4721, 0.3696]]}}, "values": {"formation_energy_eV_per_atom": -2.388, "energy_above_hull_meV_per_atom": 0, "band_gap_eV": 2.08, "gap_is_direct": true, "least_direct_gap_eV": 2.08, "density_g_per_cm3": 4.19, "volume_Å3_per_atom": 15.56, "magnetic_order": "ferromagnetic", "kind_of_order_is_decided_in_this_method": false, "net_moment_μB_per_formula_unit": 1.0, "dimensions_of_bonding": 3, "is_polar": false, "nearest_neighbours_Å": {"C–O": 1.27, "Ce–O": 2.43, "Cs–O": 3.03}, "neighbours": {"Cs": "12 O at 3.03 to 3.58 Å and 4 C (2 at 3.36 and 2 at 3.37 Å) [2 more C at 3.70 Å]", "Ce": "8 O (2 at 2.43, 4 at 2.47 and 2 at 2.67 Å)", "C": "3 O (1 at 1.27, 1 at 1.28 and 1 at 1.30 Å) and 2 Cs at 3.36 and 3.37 Å", "O1": "1 C at 1.30 Å, 2 Ce at 2.47 and 2.67 Å and 1 Cs at 3.10 Å", "O2": "1 C at 1.27 Å, 1 Ce at 2.43 Å and 3 Cs (1 at 3.45, 1 at 3.51 and 1 at 3.58 Å)", "O3": "1 C at 1.28 Å, 1 Ce at 2.47 Å and 2 Cs at 3.03 and 3.09 Å"}, "lowest_mixture_of_other_formulas": [{"formula": "Ce2(CO3)3", "space_group": "I2_13", "share_of_atoms": 0.7, "formation_energy_eV_per_atom": -2.525, "structure_is_by_analogy": true}, {"formula": "Cs2CO3", "space_group": "P2_1/c", "share_of_atoms": 0.3, "formation_energy_eV_per_atom": -1.956, "structure_is_from": "the Materials Project"}], "energy_above_that_mixture_meV_per_atom": -34}, "notes_on_the_results": {"notes": ["The lowest orders that were compared lie within 1 meV per magnetic atom of each other, so in this method the crystal would order only below about 10 K, if at all, unless other pairs of spins couple more strongly.", "Through its 8 O, Ce shares edges with 2 Ce and 2 C, and corners with 4 C. Through its 3 O, C shares an edge with 1 Ce, and corners with 2 Ce. That count leaves out Cs.", "The relaxed crystal is itself among the listed phases, one from Alexandria.", "The magnetic order is undecided, since the lowest states are too close to rank with confidence.", "Occupations of the f shells' natural orbitals, out of 1 for each spin, with U = 1 eV on Ce: Ce, majority 1.00, 0.03 × 2, 0.02, 0.01 × 3 and minority 0.02 × 2, 0.01 × 4, 0.00.", "The band gap is direct, at Γ. Both edges of the gap belong to the majority spin."]}, "run_times": {"relaxation_and_ground_state": ["The learned potential PET-MAD, first guess at the structure, which DFT may not use (20 atoms): 13 s on 4 vCPUs (AMD EPYC).", "r²SCAN+U single point, 7 runs (20 atoms): from 17 s (36 k-points, light settings) to 1.9 min (36 k-points, spin-polarised) on 4 vCPUs (Intel Xeon), summing to 5.5 min.", "r²SCAN+U single point, 13 runs (spin-polarised): from 14 s (20 atoms, 48 k-points, light settings) to 65 s (20 atoms, 144 k-points) on 16 vCPUs (Intel Xeon), summing to 6.8 min.", "r²SCAN+U search for the lowest filling of the orbitals, 2 runs (20 atoms, 12 k-points, spin-polarised, light settings): 18 to 94 s each on 4 vCPUs (Intel Xeon).", "r²SCAN+U relaxation (20 atoms, 36 k-points, spin-polarised, 8 steps): 1.7 min on 16 vCPUs (Intel Xeon).", "r²SCAN+U single point with band energies, 2 runs (20 atoms, 144 k-points, spin-polarised): 40 s (bands at 14 k-points) and 94 s (bands at 75 k-points) on 16 vCPUs (Intel Xeon).", "Together these used 3.4 vCPU-hours."]}}